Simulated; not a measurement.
{"series": "Permittivity and gap: perovskite SrTiO₃ with n times 1 La for Sr and 1 Li for Sr, in the lowest arrangement found, stress-free", "what_changes": "the share", "about": "These values are gathered from the members' own records, and the series may have further members that aren't given here. A pair of members is compared in the methods that have both. The methods disagree on it if two put it in opposite orders, each by more than any stated margin, and it's otherwise too close to tell if one is within that margin. Signs are counted likewise. A percentage is null where the mean size is within the margin. Agreement between methods doesn't show that they're right.", "quantities": [{"quantity": "1000 over the mean static permittivity", "methods_and_checks": [{"for": ["n = 0"], "about": "DFT in VASP at 0 K, in small ordered cells, from structures that the learned potential PET-MAD proposed. Each functional has its own relaxations. A ferroelectric cell's permittivity is that of one frozen domain. So a dopant or strain that makes it more polar can lower it here, and yet raise it at room temperature, by bringing the Curie point nearer. No such permittivity has a check against measurements. Of the checks against measurements that bear on such cells, r²SCAN+rVV10 passed 2 and missed 2, as the members' records say. Undoped SrTiO₃ is slightly ferroelectric here in r²SCAN+rVV10 and PBEsol, but not in the LDA, so a change that undoes this can raise its permittivity. The real crystal isn't polar even when cold, because of its ions' quantum motion, which is left out here."}, {"for": ["n = 1 in 8 formula units, Sr₆LaLiTi₈O₂₄", "n = 1 in 4 formula units, Sr₂LaLiTi₄O₁₂"], "about": "DFT in VASP at 0 K, in small ordered cells, from structures that the learned potential PET-MAD proposed. Each functional has its own relaxations. A ferroelectric cell's permittivity is that of one frozen domain. So a dopant or strain that makes it more polar can lower it here, and yet raise it at room temperature, by bringing the Curie point nearer. No such permittivity has a check against measurements. Of the checks against measurements that bear on such cells, r²SCAN+rVV10 passed 2 and missed 3, as the members' records say. It missed the check of changes with doping and alloying. A doped cell is one arrangement in one shape of cell, either of which can decide the sign of a change. Undoped SrTiO₃ is slightly ferroelectric here in r²SCAN+rVV10 and PBEsol, but not in the LDA, so a change that undoes this can raise its permittivity. The real crystal isn't polar even when cold, because of its ions' quantum motion, which is left out here."}], "members": [{"member": "n = 0", "note": "By formal charges, its ions' shifts give a polarisation in µC/cm² of 8.6 in r²SCAN+rVV10, 13.5 in PBEsol and 0 in the LDA. Its own record lists a doubt.", "r²SCAN+rVV10": 1.5, "PBEsol": 3.1, "LDA": 1.5}, {"member": "n = 1 in 8 formula units, Sr₆LaLiTi₈O₂₄", "note": "By formal charges, its ions' shifts give a polarisation in µC/cm² of 22.7 in r²SCAN+rVV10, 23.8 in PBEsol and 21 in the LDA. Its own record lists a doubt.", "r²SCAN+rVV10": 10.7, "PBEsol": 9.9, "LDA": 11.3}, {"member": "n = 1 in 4 formula units, Sr₂LaLiTi₄O₁₂", "note": "By formal charges, its ions' shifts give a polarisation in µC/cm² of 32.5 in r²SCAN+rVV10, 33.4 in PBEsol and 31.3 in the LDA. Its own record lists a doubt.", "r²SCAN+rVV10": 17.5, "PBEsol": 16.4, "LDA": 17.9}], "agreement": {"margin": 0.4, "all methods": {"on_each_member's_sign": {"agree": 3, "disagree": 0}, "on_each_pair's_order": {"agree": 3, "disagree": 0}}, "PBEsol against r²SCAN+rVV10": {"on_each_member's_sign": {"agree": 3, "disagree": 0}, "on_each_pair's_order": {"agree": 3, "disagree": 0}, "mean_difference": -0.1, "mean_absolute_difference_as_percent_of_the_mean_size": 11.8, "mean_absolute_difference_in_changes_between_members_as_percent_of_their_mean_size": 16.9}, "LDA against r²SCAN+rVV10": {"on_each_member's_sign": {"agree": 3, "disagree": 0}, "on_each_pair's_order": {"agree": 3, "disagree": 0}, "mean_difference": 0.333, "mean_absolute_difference_as_percent_of_the_mean_size": 3.4, "mean_absolute_difference_in_changes_between_members_as_percent_of_their_mean_size": 3.8}}}, {"quantity": "the permittivity between fields of ±1 MV/cm along the most polarisable axis", "methods_and_checks": [{"for": ["n = 0"], "about": "DFT in VASP at 0 K, in small ordered cells, from structures that the learned potential PET-MAD proposed. Each functional has its own relaxations. Of the checks against measurements that bear on such cells, r²SCAN+rVV10 passed none and missed 1, as the members' records say."}, {"for": ["n = 1 in 8 formula units, Sr₆LaLiTi₈O₂₄", "n = 1 in 4 formula units, Sr₂LaLiTi₄O₁₂"], "about": "DFT in VASP at 0 K, in small ordered cells, from structures that the learned potential PET-MAD proposed. Each functional has its own relaxations. Of the checks against measurements that bear on such cells, r²SCAN+rVV10 passed none and missed 1, as the members' records say. A doped cell is one arrangement in one shape of cell, either of which can decide the sign of a change."}], "members": [{"member": "n = 0", "note": "The field switches it in r²SCAN+rVV10 and PBEsol. Its own record lists a doubt.", "r²SCAN+rVV10": 239.0, "PBEsol": 267.0, "LDA": 195.0}, {"member": "n = 1 in 8 formula units, Sr₆LaLiTi₈O₂₄", "note": "Its own record lists a doubt.", "r²SCAN+rVV10": 124.0, "PBEsol": 137.0, "LDA": 114.0}, {"member": "n = 1 in 4 formula units, Sr₂LaLiTi₄O₁₂", "note": "Its own record lists a doubt.", "r²SCAN+rVV10": 77.7, "PBEsol": 85.6, "LDA": 73.7}], "agreement": {"margin": 5.8, "all methods": {"on_each_member's_sign": {"agree": 3, "disagree": 0}, "on_each_pair's_order": {"agree": 3, "disagree": 0}}, "PBEsol against r²SCAN+rVV10": {"on_each_member's_sign": {"agree": 3, "disagree": 0}, "on_each_pair's_order": {"agree": 3, "disagree": 0}, "mean_difference": 16.3, "mean_absolute_difference_as_percent_of_the_mean_size": 11.1, "mean_absolute_difference_in_changes_between_members_as_percent_of_their_mean_size": 12.5}, "LDA against r²SCAN+rVV10": {"on_each_member's_sign": {"agree": 3, "disagree": 0}, "on_each_pair's_order": {"agree": 3, "disagree": 0}, "mean_difference": -19.3, "mean_absolute_difference_as_percent_of_the_mean_size": 13.2, "mean_absolute_difference_in_changes_between_members_as_percent_of_their_mean_size": 24.8}}}, {"quantity": "the gap, in eV", "methods_and_checks": [{"for": ["n = 0"], "about": "DFT in VASP at 0 K, in small ordered cells, from structures that the learned potential PET-MAD proposed. Each functional has its own relaxations, but for the hybrids and any G₀W₀, which are on the r²SCAN+rVV10 structures. Of the checks against measurements that bear on such cells, HSE06 passed 1 and missed none, as the members' records say."}, {"for": ["n = 1 in 8 formula units, Sr₆LaLiTi₈O₂₄", "n = 1 in 4 formula units, Sr₂LaLiTi₄O₁₂"], "about": "DFT in VASP at 0 K, in small ordered cells, from structures that the learned potential PET-MAD proposed. Each functional has its own relaxations, but for the hybrids and any G₀W₀, which are on the r²SCAN+rVV10 structures. Of the checks against measurements that bear on such cells, HSE06 passed 1 and missed none, as the members' records say. A doped cell is one arrangement in one shape of cell, either of which can decide the sign of a change."}], "members": [{"member": "n = 0", "note": "Its own record lists a doubt.", "r²SCAN+rVV10": 2.38, "PBEsol": 2.12, "LDA": 1.98, "HSE06": 3.49, "dielectric-dependent hybrid": 3.42}, {"member": "n = 1 in 8 formula units, Sr₆LaLiTi₈O₂₄", "note": "Its own record lists a doubt.", "r²SCAN+rVV10": 2.58, "PBEsol": 2.2, "LDA": 2.17, "HSE06": 3.73, "dielectric-dependent hybrid": 3.71}, {"member": "n = 1 in 4 formula units, Sr₂LaLiTi₄O₁₂", "note": "Its own record lists a doubt.", "r²SCAN+rVV10": 2.69, "PBEsol": 2.31, "LDA": 2.26, "HSE06": 3.85, "dielectric-dependent hybrid": 3.86}], "agreement": {"margin": 0.02, "all methods": {"on_each_member's_sign": {"agree": 3, "disagree": 0}, "on_each_pair's_order": {"agree": 3, "disagree": 0}}, "PBEsol against r²SCAN+rVV10": {"on_each_member's_sign": {"agree": 3, "disagree": 0}, "on_each_pair's_order": {"agree": 3, "disagree": 0}, "mean_difference": -0.34, "mean_absolute_difference_as_percent_of_the_mean_size": 13.3, "mean_absolute_difference_in_changes_between_members_as_percent_of_their_mean_size": 38.7}, "LDA against r²SCAN+rVV10": {"on_each_member's_sign": {"agree": 3, "disagree": 0}, "on_each_pair's_order": {"agree": 3, "disagree": 0}, "mean_difference": -0.413, "mean_absolute_difference_as_percent_of_the_mean_size": 16.2, "mean_absolute_difference_in_changes_between_members_as_percent_of_their_mean_size": 9.7}, "HSE06 against r²SCAN+rVV10": {"on_each_member's_sign": {"agree": 3, "disagree": 0}, "on_each_pair's_order": {"agree": 3, "disagree": 0}, "mean_difference": 1.14, "mean_absolute_difference_as_percent_of_the_mean_size": 44.7, "mean_absolute_difference_in_changes_between_members_as_percent_of_their_mean_size": 16.1}, "dielectric-dependent hybrid against r²SCAN+rVV10": {"on_each_member's_sign": {"agree": 3, "disagree": 0}, "on_each_pair's_order": {"agree": 3, "disagree": 0}, "mean_difference": 1.11, "mean_absolute_difference_as_percent_of_the_mean_size": 43.7, "mean_absolute_difference_in_changes_between_members_as_percent_of_their_mean_size": 41.9}}}]}